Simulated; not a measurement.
{"material": "amorphous SiO₂/largely crystalline HfO₂ with an oxide layer of 50% Tb and 50% Ti", "family": "dipole layers between amorphous silica and largely crystalline hafnia", "design": {"dopant": "Tb", "codopant": "Ti", "share": 50}, "added_cations_1e14_per_cm2": {"Tb": 3.63, "Ti": 3.63}, "method": "Learned potentials made this structure. NEP89 quenched the two films, and PET-MAD relaxed them, and then, with every mass set to 25 u, melted the middle of the stack at 5000 K, held it at 3200 K for 4.5 ps, cooled it to 1400 K in 9 ps and then to 100 K, and relaxed it. r²SCAN in our DFT code at 500 eV (PAW, Γ point, dipole correction) then relaxed it for up to 12 steps, towards 0.12 eV/Å. Atoms tagged 0 stayed where the potentials put them, and those tagged 2 moved as one body. The undoped stacks' and crystalline oxides' values were calculated beforehand in our DFT code, with the same PAW files. A threshold shift is the vacuum step of a blank, which is the same stack with a layer of HfO₂, less this stack's. The learned potential is poor for open 4f shells, so it melted Y in place of Tb, and only the DFT relaxation tells the two apart. There Tb is trivalent, with its 4f electrons held in the core, so their levels are left out of the gap.", "check_against_measurements": "This method missed its check: for six elements, differences between mean shifts were 0.32 V off, where 0.25 was allowed and predicting no change gives 0.44. That supports a large change's direction, and not its size. The other quantities are unchecked. No measured shift was compared for Tb. Measured with Ti alone, in other stacks: about +0.25 V for 1 nm of its oxide (Maeng et al., Applied Physics Letters 96, 082905, 2010).", "limits": "There is no silicon channel, gate metal or fixed charge, and the layer was put at the interface by hand. The potentials have no explicit long-range electrostatics. PET-MAD's energies favour large dipoles more than r²SCAN's do, so it probably exaggerates differences between layers. The slab's free faces can set its gap. The melt's height is fixed by an assumed volume for each oxide, which the added thickness mostly repeats.", "note": "This is one small glass. Its step scatters from glass to glass by 0.6 to 1.2 V, depending on the layer, so only the mean of many is a prediction. A state's shares are as our DFT code divides it among the atoms, and another division would give other shares.", "caution": "Some of these results are doubtful; see the notes after them.", "zero_of_the_shifts": "The blank only adds HfO₂ to HfO₂, which should shift nothing, yet its vacuum step lies 0.26 ± 0.05 V from that of the stack with no layer, for an unknown cause. So the zero of these shifts is unsure by about that much, and those from the blank were mostly more negative than the measured ones. This layer's mean shift is negative from the blank and positive from the stack with no layer, so the calculation doesn't show which way it moves a threshold.", "threshold_shift_of_all_cells_V": {"mean": -0.234, "standard_error": 0.068, "cells": 128, "mean_from_the_stack_with_no_layer": 0.031}, "r2SCAN": {"vacuum_step_hafnia_less_silica_eV": -1.03, "slab_gap_eV": 2.986, "highest_filled_state_shares": {"Si": 0.0, "O": 0.95, "Hf": 0.05, "Ti": 0.0, "Tb": 0.0}, "lowest_empty_state_shares": {"Si": 0.01, "O": 0.21, "Hf": 0.01, "Ti": 0.75, "Tb": 0.02}, "threshold_shift_V": -0.21, "largest_force_left_eV_per_angstrom": 0.066, "dopants": {"Tb": {"effective_coordination_number": 5.6, "oxygen_bond_angstrom": 2.301, "share_of_its_oxygens_on_Si": 0.5, "share_of_its_oxygens_on_Hf": 0.55}, "Ti": {"effective_coordination_number": 4.31, "oxygen_bond_angstrom": 1.876, "share_of_its_oxygens_on_Si": 0.33, "share_of_its_oxygens_on_Hf": 0.67}}, "Si_O_Si_bridges": 41, "oxygens_on_one_Si": 15, "O_O_bonds": 0}, "structure_from_the_learned_potentials": {"cell_angstrom": [10.5, 10.5, 29.0], "elements": "Si Si O O O O Si Si O Si Si Si O O Si O O O O O Si Si Si O Si Si O O Si Si O Si O O O O O Si Si O O O O O O O O O O O Si O Si O O O Si O O O Si O O O O O O O O Si Si O O O O O Hf Hf Hf O O O Hf O O O O O Hf O Hf O Hf O O O O Hf O O Hf O Hf Hf Hf O O Hf Hf O Hf O O O O O Hf O O O O O Hf Hf Hf O Hf O Hf O O O O O O Hf O O O O O Hf O Hf O O Ti Tb O Ti O Ti Tb O O O O O O Tb O O Ti O Tb O", "tags": "1110111010001000001010101001111100010000111001100100101001011110011001011121111112121222212121211222122211121122221211122121211222111122222211211111111111111111111111", "positions_angstrom": [[2.051, 10.423, 12.563], [8.118, 1.063, 9.15], [1.822, 5.673, 9.472], [2.651, 1.291, 7.173], [5.498, 6.496, 12.135], [7.301, 0.926, 18.272], [5.161, 8.052, 11.889], [8.625, 1.405, 6.064], [6.595, 8.813, 12.215], [2.862, 2.906, 7.104], [1.826, 6.92, 8.457], [10.411, 3.842, 6.014], [4.15, 8.607, 13.005], [6.499, 3.457, 7.337], [7.624, 4.631, 7.381], [4.256, 3.054, 6.182], [7.015, 5.874, 6.557], [8.949, 10.359, 5.641], [2.741, 6.146, 14.096], [7.37, 8.236, 5.516], [9.51, 0.317, 11.776], [3.783, 0.12, 7.211], [2.743, 4.413, 9.912], [3.461, 9.398, 6.18], [8.107, 8.072, 11.805], [7.291, 8.768, 8.722], [8.755, 1.414, 7.707], [3.083, 0.933, 13.336], [4.356, 1.236, 14.371], [7.674, 3.916, 10.208], [5.772, 1.665, 13.602], [5.106, 4.974, 11.698], [2.096, 7.242, 5.311], [6.136, 8.044, 7.832], [7.091, 1.838, 5.578], [4.398, 4.325, 13.012], [9.135, 4.276, 6.927], [0.604, 6.722, 5.798], [6.324, 7.329, 6.368], [3.176, 3.6, 8.562], [0.528, 0.571, 12.415], [9.458, 9.141, 11.816], [7.414, 2.39, 9.744], [7.843, 4.937, 8.945], [9.776, 2.42, 5.432], [7.678, 8.101, 10.147], [1.843, 8.265, 9.394], [1.421, 3.504, 6.597], [3.222, 7.095, 7.633], [9.041, 4.037, 11.098], [3.409, 7.758, 6.155], [8.639, 8.682, 7.763], [1.406, 8.426, 16.812], [4.869, 7.239, 5.646], [4.42, 8.298, 10.474], [10.0, 7.893, 5.533], [8.78, 8.806, 6.114], [2.583, 10.087, 11.087], [7.026, 10.352, 8.97], [8.457, 6.471, 11.867], [9.092, 5.06, 12.354], [3.827, 2.524, 15.236], [2.063, 3.654, 11.149], [5.224, 0.85, 6.986], [3.758, 9.966, 8.672], [0.042, 5.326, 13.045], [4.152, 5.052, 10.422], [0.204, 5.249, 5.177], [0.657, 6.54, 7.415], [3.137, 9.138, 9.893], [5.748, 2.313, 6.465], [9.305, 0.718, 10.227], [8.371, 3.833, 18.814], [5.961, 2.579, 20.132], [7.899, 2.526, 23.817], [0.575, 4.341, 17.873], [10.105, 4.224, 19.723], [5.077, 4.367, 19.717], [7.605, 5.931, 18.302], [8.428, 0.875, 12.83], [6.143, 7.385, 17.915], [2.649, 6.031, 23.811], [8.71, 10.272, 17.339], [10.34, 2.529, 23.76], [4.895, 7.316, 15.197], [7.901, 6.025, 23.812], [2.642, 9.53, 23.815], [10.294, 7.782, 21.804], [9.045, 7.778, 23.39], [8.4, 8.169, 13.699], [6.458, 9.526, 22.29], [0.778, 2.527, 20.051], [9.046, 0.775, 23.392], [1.095, 5.829, 20.098], [7.571, 4.273, 22.001], [1.312, 7.3, 18.012], [6.316, 6.052, 20.165], [3.792, 0.777, 23.39], [5.044, 0.776, 21.805], [7.574, 0.774, 22.004], [5.22, 8.794, 16.594], [5.045, 7.775, 21.803], [3.792, 7.779, 23.387], [3.795, 4.278, 23.392], [1.369, 0.768, 19.034], [7.546, 1.504, 15.566], [8.99, 3.403, 16.304], [1.209, 6.031, 22.284], [10.165, 8.903, 14.145], [3.85, 6.301, 19.379], [6.459, 6.025, 22.289], [7.572, 7.777, 22.002], [5.044, 4.276, 21.807], [10.296, 0.777, 21.804], [4.515, 9.333, 18.366], [10.341, 6.03, 23.757], [10.462, 7.806, 19.63], [5.097, 2.014, 17.634], [3.282, 0.891, 19.418], [2.322, 7.781, 21.996], [2.324, 0.78, 21.999], [6.19, 9.548, 20.217], [6.458, 2.523, 22.29], [7.218, 2.765, 17.394], [1.206, 9.53, 22.285], [9.994, 1.376, 17.75], [5.254, 0.744, 19.457], [10.336, 9.53, 23.76], [1.209, 2.529, 22.287], [2.647, 2.53, 23.816], [0.819, 3.552, 15.15], [0.989, 9.823, 17.432], [1.023, 9.511, 20.126], [4.83, 10.376, 15.165], [5.083, 9.526, 23.758], [9.046, 4.274, 23.388], [5.089, 2.526, 23.764], [5.091, 6.03, 23.763], [7.894, 9.526, 23.823], [2.323, 4.279, 22.001], [0.459, 7.766, 15.596], [2.328, 5.469, 18.418], [10.295, 4.275, 21.802], [5.207, 7.847, 19.641], [9.16, 6.183, 19.581], [7.081, 9.388, 16.332], [7.231, 2.728, 14.296], [9.684, 5.232, 15.257], [9.427, 10.164, 15.346], [3.537, 2.833, 17.146], [8.285, 4.33, 13.621], [0.224, 2.832, 16.745], [4.723, 5.134, 15.085], [8.407, 6.186, 16.601], [1.712, 9.116, 13.53], [3.331, 3.745, 18.973], [3.272, 4.73, 16.677], [6.475, 4.238, 11.258], [2.905, 8.446, 16.162], [1.979, 4.135, 13.219], [6.102, 4.5, 17.964], [9.12, 8.792, 18.583], [3.188, 7.825, 14.354], [6.384, 3.736, 15.469], [7.143, 10.124, 14.233], [1.962, 1.964, 17.291]]}, "structure_after_r2SCAN": {"cell_angstrom": [10.5, 10.5, 29.0], "elements": "Si Si O O O O Si Si O Si Si Si O O Si O O O O O Si Si Si O Si Si O O Si Si O Si O O O O O Si Si O O O O O O O O O O O Si O Si O O O Si O O O Si O O O O O O O O Si Si O O O O O Hf Hf Hf O O O Hf O O O O O Hf O Hf O Hf O O O O Hf O O Hf O Hf Hf Hf O O Hf Hf O Hf O O O O O Hf O O O O O Hf Hf Hf O Hf O Hf O O O O O O Hf O O O O O Hf O Hf O O Ti Tb O Ti O Ti Tb O O O O O O Tb O O Ti O Tb O", "tags": "1110111010001000001010101001111100010000111001100100101001011110011001011121111112121222212121211222122211121122221211122121211222111122222211211111111111111111111111", "positions_angstrom": [[1.92, 10.454, 12.467], [8.087, 1.078, 9.13], [1.827, 5.685, 9.48], [2.651, 1.291, 7.173], [5.484, 6.502, 12.084], [7.044, 0.916, 18.048], [5.084, 8.036, 11.81], [8.625, 1.405, 6.064], [6.502, 8.827, 12.088], [2.862, 2.906, 7.104], [1.826, 6.92, 8.457], [10.411, 3.842, 6.014], [4.054, 8.618, 12.894], [6.499, 3.457, 7.337], [7.624, 4.631, 7.381], [4.256, 3.054, 6.182], [7.015, 5.874, 6.557], [8.949, 10.359, 5.641], [2.635, 6.115, 13.927], [7.37, 8.236, 5.516], [9.407, 0.396, 11.737], [3.783, 0.12, 7.211], [2.735, 4.41, 9.9], [3.461, 9.398, 6.18], [8.032, 8.03, 11.764], [7.291, 8.768, 8.722], [8.755, 1.414, 7.707], [2.938, 0.994, 13.202], [4.221, 1.295, 14.213], [7.656, 3.9, 10.186], [5.648, 1.658, 13.447], [5.094, 4.973, 11.669], [2.096, 7.242, 5.311], [6.136, 8.044, 7.832], [7.091, 1.838, 5.578], [4.383, 4.325, 12.968], [9.135, 4.276, 6.927], [0.604, 6.722, 5.798], [6.324, 7.329, 6.368], [3.176, 3.6, 8.562], [0.426, 0.646, 12.338], [9.326, 9.216, 11.816], [7.351, 2.387, 9.711], [7.843, 4.937, 8.945], [9.776, 2.42, 5.432], [7.661, 8.064, 10.114], [1.783, 8.284, 9.346], [1.421, 3.504, 6.597], [3.222, 7.095, 7.633], [9.042, 3.978, 11.04], [3.409, 7.758, 6.155], [8.639, 8.682, 7.763], [1.208, 8.396, 16.611], [4.869, 7.239, 5.646], [4.324, 8.24, 10.405], [10.0, 7.893, 5.533], [8.78, 8.806, 6.114], [2.498, 10.109, 11.013], [7.026, 10.352, 8.97], [8.486, 6.444, 11.748], [9.092, 5.035, 12.27], [3.646, 2.596, 15.039], [2.044, 3.616, 11.098], [5.224, 0.85, 6.986], [3.758, 9.966, 8.672], [0.028, 5.295, 12.977], [4.146, 5.051, 10.393], [0.204, 5.249, 5.177], [0.657, 6.54, 7.415], [3.077, 9.14, 9.854], [5.748, 2.313, 6.465], [9.287, 0.747, 10.177], [8.068, 3.851, 18.58], [5.697, 2.593, 19.88], [7.594, 2.531, 23.565], [0.292, 4.358, 17.612], [9.815, 4.228, 19.472], [4.821, 4.378, 19.466], [7.326, 5.955, 18.054], [8.294, 1.008, 12.728], [5.879, 7.406, 17.698], [2.344, 6.035, 23.558], [8.453, 10.262, 17.124], [10.035, 2.534, 23.508], [4.722, 7.327, 15.052], [7.596, 6.029, 23.56], [2.337, 9.534, 23.562], [9.989, 7.786, 21.551], [8.74, 7.783, 23.137], [8.252, 8.07, 13.568], [6.153, 9.53, 22.037], [0.505, 2.541, 19.806], [8.741, 0.78, 23.14], [0.811, 5.814, 19.864], [7.266, 4.277, 21.748], [1.088, 7.284, 17.811], [6.043, 6.051, 19.917], [3.487, 0.782, 23.138], [4.739, 0.781, 21.553], [7.268, 0.778, 21.752], [4.988, 8.83, 16.397], [4.74, 7.78, 21.551], [3.487, 7.784, 23.135], [3.49, 4.283, 23.139], [1.094, 0.756, 18.823], [7.423, 1.462, 15.399], [8.781, 3.377, 16.121], [0.904, 6.036, 22.032], [10.011, 8.85, 13.987], [3.586, 6.279, 19.142], [6.154, 6.03, 22.036], [7.267, 7.782, 21.75], [4.739, 4.281, 21.554], [9.991, 0.782, 21.552], [4.232, 9.339, 18.154], [10.036, 6.035, 23.505], [10.199, 7.794, 19.387], [4.847, 2.006, 17.412], [3.016, 0.903, 19.17], [2.017, 7.786, 21.743], [2.018, 0.785, 21.746], [5.914, 9.541, 19.976], [6.152, 2.528, 22.038], [6.978, 2.762, 17.167], [0.901, 9.535, 22.032], [9.761, 1.327, 17.573], [4.982, 0.743, 19.238], [10.031, 9.535, 23.507], [0.904, 2.534, 22.034], [2.342, 2.534, 23.563], [0.625, 3.409, 14.962], [0.769, 9.796, 17.198], [0.75, 9.498, 19.886], [4.643, 10.436, 15.022], [4.778, 9.53, 23.505], [8.74, 4.279, 23.135], [4.784, 2.53, 23.511], [4.786, 6.034, 23.511], [7.589, 9.531, 23.57], [2.018, 4.284, 21.748], [0.286, 7.671, 15.411], [2.06, 5.439, 18.204], [9.99, 4.28, 21.549], [4.909, 7.85, 19.405], [8.897, 6.18, 19.312], [6.865, 9.37, 16.122], [7.175, 2.691, 14.1], [9.604, 5.252, 15.167], [9.227, 10.106, 15.146], [3.274, 2.813, 16.974], [8.247, 4.324, 13.518], [-0.016, 2.765, 16.528], [4.637, 5.132, 15.058], [8.085, 6.141, 16.33], [1.57, 9.133, 13.404], [3.065, 3.727, 18.757], [2.988, 4.725, 16.471], [6.47, 4.236, 11.244], [2.708, 8.424, 15.977], [1.959, 4.028, 13.186], [5.797, 4.531, 17.664], [8.857, 8.762, 18.337], [3.035, 7.796, 14.179], [6.277, 3.671, 15.262], [6.967, 10.124, 14.049], [1.718, 1.922, 17.086]]}, "notes_on_the_results": {"known_limit": "Where our DFT code holds a lanthanide's 4f shell in the core, it uses pslibrary's PAW files with an added f projector. That projector was set by agreement with VASP, so a repeat in VASP isn't wholly independent. "}, "run_times": ["melt and quench of 2 cells with the learned potential PET-MAD, 64 runs (166 atoms): 2,041 to 7,983 s each on 4 vCPUs (AMD EPYC, Intel Xeon).", "r²SCAN relaxation in our DFT code, 128 runs (166 atoms): 125 to 1,268 s each on 16 vCPUs (AMD EPYC, Intel Xeon).", "HSE06 single point in our DFT code, 4 runs (166 atoms): 578 to 921 s each on 16 vCPUs (AMD EPYC, Intel Xeon)."]}